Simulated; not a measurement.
{"formula": "LuVO3", "space_group": "Pnma", "property": "band gap and magnetic moments under pressure", "method": {"name": "r²SCAN+U (U = 1 eV on V), from cells of slightly less and more volume with the shape and atoms relaxed, at 0 K", "program": "dft", "known_error": "In our tests of r²SCAN on nine mostly stiff crystals without moments, the gap's dE/d ln V was on average 1.0 eV from the measured one and its dE/dP 7 meV per GPa, though a soft crystal's error per GPa can be many times that, and those tests say nothing of a magnet's slopes."}, "notes": ["The remaining notes are on the crystal's structure and ground state.", "In our tests on oxides, the gap in r²SCAN with a U missed measured ones by 0.5 eV on average, and was about as often too wide as too narrow.", "r²SCAN+U can choose the wrong magnetic order, or give one to a crystal that really has none."], "values": {"gap_slope_with_pressure_meV_per_GPa": -10.5, "gap_slope_with_log_volume_eV": 2.13, "least_direct_gap_slope_with_log_volume_eV": 2.02, "log_moment_slope_with_log_volume": 0.13, "hydrostatic_bulk_modulus_GPa": 202}, "structure": {"cell": {"a": 5.634, "b": 7.479, "c": 5.195}, "sites": [["Lu", "4c", 0.0737, 0.25, 0.4784], ["V", "4a", 0, 0, 0], ["O", "4c", 0.4494, 0.25, 0.6252], ["O", "8d", 0.1863, 0.5617, 0.6912]], "relaxed_in": "r²SCAN+U (U = 1 eV on V)", "starting_structure": "a calculated one from the Materials Project"}, "ground_state": {"method": "r²SCAN+U", "program": "dft", "energy_above_hull_meV_per_atom": 0, "band_gap_eV": 1.03, "magnetic_order": "ferromagnetic"}, "notes_on_the_results": {"notes": ["With 2% less and more volume (steps of 0.02 in ln V), and the shape and atoms relaxed, in the same magnetic order, the pressure changes by +4.22 and −3.87 GPa, which is a bulk modulus of 202 GPa. Each 1% of volume changes a by 0.22%, b by 0.39% and c by 0.39%.", "The r²SCAN+U gap changes by −43 meV when squeezed and by +42 meV when stretched, so dE/d ln V is 2.13 eV and dE/dP is −10.5 meV per GPa.", "The least direct gap changes by −41 meV when squeezed and by +40 meV when stretched, so its dE/d ln V is 2.02 eV and its dE/dP is −10.0 meV per GPa.", "The integral of the spin density's size, which is 0.42 μB per atom, changes by −0.24% when squeezed and by +0.26% when stretched, so d ln m/d ln V is 0.13. The net moment doesn't change."]}, "run_times": {"this_property": ["r²SCAN+U relaxation in a fixed cell, 8 runs (20 atoms, 180 k-points, spin-polarised): from 69 s (2 steps) to 2.9 min (4 steps) on 16 vCPUs, summing to 14 min.", "r²SCAN+U single point with band energies, 3 runs (20 atoms, 180 k-points, spin-polarised): from 38 s (bands at 59 k-points) to 49 s (bands at 47 k-points) on 16 vCPUs, summing to 2.2 min.", "Together these used 4.4 vCPU-hours."]}}